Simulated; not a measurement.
{"formula": "B4C", "space_group": "Cm", "property": "the electronic and static permittivities, Born charges and optical vibrations at Γ", "method": {"name": "the dielectric response, starting from the crystal as relaxed in r²SCAN", "program": "our DFT code", "run_in": "r²SCAN", "as_run": ["Our DFT code calculated the response to a field and the vibrations at Γ by perturbation theory in r²SCAN, for the relaxed crystal."], "by_quantity": ["birefringence: r²SCAN, of the electrons alone, at long wavelengths; in size", "refractive index: r²SCAN, of the electrons alone, at long wavelengths"], "in_general": "Perturbation theory gives the electronic permittivity and, except in most magnets, the Born charges. Where it can't take the ground state's functional, another stands in. Harmonic vibrations give the ions' part. Against measurements, r²SCAN's electronic permittivity was typically 5% off (HSE06's 2%), at worst 31% high or 66% low, and the top frequency 3%. Across 120 crystals, r²SCAN's static permittivity was typically 4% off below 20, and 21% above. Our DFT code gives the electrons' response and force constants. A repeat uses VASP. Our own scripts take slopes where runs give only forces or Berry phases, impose symmetry and sum rules, find the modes, and apply Gonze and Lee's formulas.", "caveats": ["Real boron carbide has mostly B₁₁C icosahedra and C–B–C chains, and is rhombohedral because the C takes different places in different icosahedra. In this ordered monoclinic model it always takes the same."]}, "notes": ["Our DFT code calculated the response to a field and the vibrations at Γ by perturbation theory in r²SCAN, for the relaxed crystal."], "structure": {"cell": {"a": 8.753, "b": 5.594, "c": 5.045, "beta": 118.8}, "sites": [["B", "2a", 0, 0, 0], ["B", "2a", 0.1852, 0, 0.6568], ["B", "2a", 0.3834, 0, 0.6312], ["B", "2a", 0.6939, 0, 0.8083], ["B", "4b", 0.0249, 0.1625, 0.324], ["B", "4b", 0.1327, 0.2568, 0.1185], ["B", "4b", 0.2509, 0.2543, 0.5141], ["B", "4b", 0.3566, 0.161, 0.304], ["C", "2a", 0.1965, 0, 0.9944], ["C", "2a", 0.5729, 0, 0.9232], ["C", "2a", 0.8177, 0, 0.701]], "relaxed_in": "r²SCAN", "starting_structure": "a calculated one from the Materials Project"}, "values": {"electronic_permittivity": 6.77, "static_permittivity": 7.8, "refractive_index": 2.603, "birefringence": 0.04, "lowest_optical_vibration_at_Γ_in_cm⁻¹": 390, "highest_vibration_at_Γ_without_the_longitudinal_shift_in_cm⁻¹": 1620, "highest_vibration_at_Γ_with_the_longitudinal_shift_in_cm⁻¹": 1651}, "notes_on_the_results": {"notes": ["Electronic permittivity ε∞, with the ions held: 6.82 along b, and from 6.65 to 6.86 in the plane of a and c, with a mean of 6.77. Well below the gap and above the vibrations, the mean gives a refractive index of 2.603, and the birefringence is 0.040.", "Born charges in e, as means over directions, with their range over an element's sites: B −0.20 to +2.39, C −1.88 to −0.71.", "Static permittivity, with the ions free and the cell held: 8.20 along b, and from 7.25 to 8.00 in the plane of a and c, with a mean of 7.82. Of the 1.04 that the ions add to the mean, 0.25 comes from the vibration at 424 cm⁻¹ (kinetic energy 98% B), 0.24 from that at 390 cm⁻¹ (92% B) and 0.09 from that at 1109 cm⁻¹ (70% B and 30% C). The polar vibrations' mean frequency, weighted by what each adds and taken over inverse squares, is 533 cm⁻¹.", "Optical vibrations at Γ, without the longitudinal shift, run from 390 to 1620 cm⁻¹, and number 42. The lowest one's kinetic energy is 92% B, and the highest one's 64% B and 36% C. With the field that a long polar wave brings, the highest frequency in any direction is 1651 cm⁻¹."]}, "run_times": {"this_calculation": ["Our DFT code, r²SCAN DFPT Γ-point phonons, permittivity and Born charges with their ground state (15 atoms, 80 k-points, 96-point k-mesh for the field's response in a reduced basis, 288-point k-mesh for the sum of the electric susceptibility): 2.4 min on 16 vCPUs (AMD EPYC)."]}}